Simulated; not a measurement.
{"material": "Ag(111) on MgGa₂O₄(001) (spinel structure)", "family": "metal films on oxides and halides", "design": {"metal": "Ag(111)", "substrate": "MgGa2O4(001)"}, "interface": "Ag(111) on MgGa₂O₄(001) (spinel structure)", "metal_structure": "fcc", "model": "A clean film on a clean face, at 0 K. It is strained to a common cell with at least six of its atoms to a layer, and never to a smaller one or a multiple of that, even where the two lattices match, so it usually meets the face at many different sites. The work of adhesion is the work to part them, or twice the metal's surface energy if that is less. The contact angle follows from it by the Young–Dupré equation.", "method": "r²SCAN+rVV10 with PAW at 450 eV, in the DFT code. The learned potential PET-MAD searched for the face's reconstruction and the film's placing, and DFT relaxed the lowest that it found, with the ceramic's lower half held and the film's outer layers rigid. There is no dipole correction. Each material's crystal and surface energy, and an insulator's band edges, were calculated once beforehand, and aren't among this design's timed runs.", "check_against_measurements": {"summary": "The work of adhesion was compared with published wetting, mostly read at second hand (Harding 1970, Ogino 1973, Li 1992, Gladkikh 2015, and others). Nearly all is of liquid drops, whose works were divided by 0.78, the median ratio of the liquids' measured tensions to the calculated surface energies. On 46 pairs, changes were 0.73 J/m² off, against 0.84 for predicting none, but changes of substrate alone were no better than predicting none, and Fe, Co and Ni on silica came out about 1 J/m² too low. So the least change is supported only for a change of metal. A single contact angle, fitted to all pairs, does better, at 0.60. Pairs that reacted in the laboratory were left out, though some are allowed here, such as Ti on MgO. The angle was not scored, and the height and the barrier are unchecked. Three pairs that were found later, on Y₂O₃ and BaTiO₃, were missed by 0.4 to 0.6 J/m², and leave those figures nearly as they are. Only 16 of the listed crystals were compared, so the rest are unchecked, as are films of Sb, Bi and compounds.", "properties": {"work of adhesion": {"bar": "missed, with an error in a change of 0.73 J/m² where at most 0.45 was allowed, and 73% of signs right where 80% were needed", "least_change_taken_as_resolved": "0.8 J/m²"}}, "failed": {"a work of adhesion's change between two substrates": "an error in a change of 0.68 J/m², against a bar of 0.45 and 0.60 for predicting no change"}}, "warnings": ["This face is polar, so half of its outermost plane was moved to the slab's other side. A real one may be compensated otherwise.", "To fit the cell, the film is strained by over 7% in one direction, far more than a thick film would hold. The work to part is that strained film's, while the metal's surface energy, which sets the contact angle and caps the work of adhesion, is the unstrained one."], "work_of_adhesion_J_per_m2": 0.67, "work_to_part_J_per_m2": 0.67, "work_to_part_before_sides_relax_J_per_m2": 0.71, "work_to_part_by_PET_MAD_J_per_m2": 0.34, "given_back_as_sides_relax_J_per_m2": {"film": 0.01, "ceramic": 0.03}, "contact_angle_degrees": 117, "metal_surface_energy_J_per_m2": 1.24, "ceramic_surface_energy_mean_of_both_faces_J_per_m2": 1.37, "first_layer_above_highest_ceramic_atom_angstrom": 2.63, "first_layer_to_nearest_ceramic_atom": {"Ag–Mg": {"least_angstrom": 3.13, "mean_angstrom": 3.73, "film_atoms": 20, "film_atoms_near_the_least": 8, "near_means_within_angstrom": 0.35}, "Ag–O": {"least_angstrom": 2.54, "mean_angstrom": 3.0, "film_atoms": 20, "film_atoms_near_the_least": 7, "near_means_within_angstrom": 0.35}, "Ag–Ga": {"least_angstrom": 2.99, "mean_angstrom": 3.43, "film_atoms": 20, "film_atoms_near_the_least": 9, "near_means_within_angstrom": 0.35}}, "in_the_top_angstrom_of_a_cell_of_the_bare_face": "8 O, 3 Mg and 4 Ga", "area_angstrom2": 138.4, "film_principal_strains": [0.0542, -0.087], "angle_as_laid_between_film_shortest_in_plane_bond_and_face_shortest_repeat_degrees": 8.1, "k_mesh": [2, 2, 1], "electron_barrier_with_HSE06_edges_eV": 1.58, "ceramic_HSE06_gap_on_its_mesh_eV": 5.2, "barrier_range_over_the_middle_atoms_eV": 0.38, "barrier_definition": "The bulk's HSE06 conduction edge, lined up on the electrostatic potential at the slab's middle atoms, less the slab's r²SCAN+rVV10 Fermi level. The range is the span of those atoms' line-ups. That span is between single sites of a thin, relaxed slab, and isn't the mean's error. In 173 test designs the innermost atoms alone moved the mean by at most about 0.25 eV.", "bulk_HSE06_and_r2SCAN_edges_seconds_on_16_CPUs": 27, "structure_relaxed_by_PET_MAD": {"cell_angstrom": [[0.0, 11.766, 0.0], [-11.766, 0.0, 0.0], [0.0, 0.0, 27.404]], "elements": ["Mg", "Mg", "O", "O", "O", "O", "O", "O", "O", "O", "Ga", "Ga", "Ga", "Ga", "Ga", "Ga", "Ga", "Ga", "O", "O", "O", "O", "O", "O", "O", "O", "Mg", "Mg", "Mg", "Mg", "O", "O", "O", "O", "O", "O", "O", "O", "Ga", "Ga", "Ga", "Ga", "Ga", "Ga", "Ga", "Ga", "O", "O", "O", "O", "O", "O", "O", "O", "Mg", "Mg", "Mg", "Mg", "O", "O", "O", "O", "O", "O", "O", "O", "Ga", "Ga", "Ga", "Ga", "Ga", "Ga", "Ga", "Ga", "O", "O", "O", "O", "O", "O", "O", "O", "Mg", "Mg", "Mg", "Mg", "O", "O", "O", "O", "O", "O", "O", "O", "Ga", "Ga", "Ga", "Ga", "Ga", "Ga", "Ga", "Ga", "O", "O", "O", "O", "O", "O", "O", "O", "Mg", "Mg", "Ag", "Ag", "Ag", "Ag", "Ag", "Ag", "Ag", "Ag", "Ag", "Ag", "Ag", "Ag", "Ag", "Ag", "Ag", "Ag", "Ag", "Ag", "Ag", "Ag", "Ag", "Ag", "Ag", "Ag", "Ag", "Ag", "Ag", "Ag", "Ag", "Ag", "Ag", "Ag", "Ag", "Ag", "Ag", "Ag", "Ag", "Ag", "Ag", "Ag", "Ag", "Ag", "Ag", "Ag", "Ag", "Ag", "Ag", "Ag", "Ag", "Ag", "Ag", "Ag", "Ag", "Ag", "Ag", "Ag", "Ag", "Ag", "Ag", "Ag", "Ag", "Ag", "Ag", "Ag", "Ag", "Ag", "Ag", "Ag", "Ag", "Ag", "Ag", "Ag", "Ag", "Ag", "Ag", "Ag", "Ag", "Ag", "Ag", "Ag"], "positions_angstrom": [[-7.322, 7.349, 5.757], [-1.439, 1.466, 5.757], [-11.762, 5.614, 5.52], [-5.879, 11.498, 5.52], [-0.006, 11.727, 5.5], [-5.889, 5.844, 5.5], [-11.763, 2.979, 5.5], [-5.88, 8.862, 5.5], [-0.006, 9.092, 5.522], [-5.889, 3.209, 5.522], [-7.309, 4.41, 5.784], [-1.426, 10.294, 5.784], [-1.409, 4.402, 5.764], [-7.292, 10.286, 5.764], [-10.344, 4.412, 5.784], [-4.461, 10.296, 5.784], [-4.476, 4.422, 5.764], [-10.36, 10.305, 5.764], [-8.707, 5.731, 5.735], [-2.824, 11.614, 5.735], [-3.066, 5.73, 5.709], [-8.949, 11.613, 5.709], [-8.944, 3.096, 5.731], [-3.061, 8.98, 5.731], [-2.819, 3.093, 5.712], [-8.702, 8.976, 5.712], [-10.326, 1.476, 5.753], [-4.443, 7.359, 5.753], [-0.002, 7.354, 6.497], [-5.885, 1.47, 6.497], [-10.145, 4.428, 7.716], [-4.262, 10.312, 7.716], [-4.273, 4.397, 7.688], [-10.156, 10.281, 7.688], [-7.506, 4.395, 7.716], [-1.622, 10.278, 7.716], [-1.611, 4.428, 7.688], [-7.494, 10.312, 7.688], [-8.793, 2.945, 7.816], [-2.91, 8.828, 7.816], [-2.978, 2.952, 7.774], [-8.862, 8.835, 7.774], [-2.906, 5.873, 7.773], [-8.789, 11.756, 7.773], [-8.858, 5.879, 7.814], [-2.975, 11.763, 7.814], [-1.558, 7.348, 7.798], [-7.441, 1.465, 7.798], [-7.569, 7.361, 7.781], [-1.686, 1.478, 7.781], [-4.199, 7.348, 7.779], [-10.082, 1.464, 7.779], [-10.211, 7.36, 7.799], [-4.328, 1.477, 7.799], [0.0, 10.296, 8.787], [-5.883, 4.412, 8.787], [0.0, 4.412, 8.787], [-5.883, 10.296, 8.787], [-2.94, 8.612, 9.805], [-8.826, 2.728, 9.808], [-8.837, 8.733, 9.772], [-2.949, 2.849, 9.77], [-2.938, 5.975, 9.771], [-8.822, 0.097, 9.775], [-8.84, 6.105, 9.81], [-2.952, 0.215, 9.806], [-10.302, 1.442, 9.732], [-4.421, 7.325, 9.737], [-10.314, 7.387, 9.769], [-4.428, 1.503, 9.773], [-1.464, 7.321, 9.782], [-7.344, 1.442, 9.781], [-1.468, 1.501, 9.737], [-7.352, 7.387, 9.735], [-0.011, 2.791, 9.892], [-5.906, 8.681, 9.884], [-11.742, 8.691, 9.922], [-5.864, 2.809, 9.918], [-11.742, 0.146, 9.892], [-5.871, 6.032, 9.888], [-0.011, 6.021, 9.925], [-5.903, 0.138, 9.92], [-8.824, 5.892, 11.84], [-2.943, 11.765, 11.838], [-2.949, 4.411, 11.01], [-8.828, 10.297, 11.011], [-1.338, 7.458, 11.857], [-7.214, 1.592, 11.87], [-1.336, 1.372, 11.839], [-7.218, 7.274, 11.848], [-10.449, 1.577, 11.89], [-4.567, 7.456, 11.848], [-10.452, 7.248, 11.917], [-4.559, 1.367, 11.881], [-11.761, 11.733, 11.828], [-5.874, 5.857, 11.826], [-11.795, 5.846, 11.86], [-5.897, 11.728, 11.853], [-0.031, 2.965, 11.83], [-5.915, 8.854, 11.82], [0.003, 8.861, 11.853], [-5.87, 2.982, 11.85], [-10.351, 4.412, 12.095], [-4.48, 10.29, 12.08], [-10.522, 10.298, 12.085], [-4.646, 4.417, 12.082], [-1.412, 10.303, 12.054], [-7.303, 4.444, 12.062], [-1.245, 4.405, 12.057], [-7.135, 10.304, 12.07], [-2.955, 8.848, 11.833], [-8.825, 2.976, 11.833], [-19.487, 11.326, 14.649], [-14.786, 10.772, 14.838], [-17.142, 12.542, 14.82], [-19.479, 14.249, 14.809], [-10.132, 10.245, 14.582], [-12.465, 12.005, 14.821], [-14.8, 13.716, 14.678], [-17.136, 15.478, 14.777], [-19.48, 17.195, 14.769], [-10.118, 13.19, 14.574], [-12.469, 14.92, 14.83], [-14.806, 16.68, 14.64], [-17.158, 18.458, 14.732], [-19.492, 8.383, 14.669], [-10.121, 16.117, 14.643], [-12.467, 17.858, 14.875], [-14.798, 7.821, 14.849], [-17.132, 9.601, 14.743], [-10.125, 7.292, 14.627], [-12.464, 9.024, 14.826], [-18.812, 9.964, 17.114], [-14.088, 9.37, 17.211], [-16.447, 11.122, 17.193], [-18.803, 12.875, 17.194], [-9.402, 8.815, 17.018], [-11.729, 10.549, 17.167], [-14.112, 12.352, 17.168], [-16.456, 14.085, 17.167], [-18.801, 15.841, 17.188], [-9.396, 11.742, 16.991], [-11.725, 13.479, 17.178], [-14.119, 15.284, 17.121], [-16.456, 17.04, 17.117], [-18.819, 18.799, 17.142], [-9.396, 14.682, 17.072], [-11.724, 16.403, 17.196], [-14.092, 18.18, 17.204], [-16.459, 8.204, 17.173], [-9.404, 17.626, 17.07], [-11.726, 7.603, 17.193], [-18.093, 8.529, 19.551], [-13.386, 7.941, 19.551], [-15.739, 9.706, 19.551], [-18.093, 11.471, 19.551], [-8.68, 7.352, 19.551], [-11.033, 9.117, 19.551], [-13.386, 10.882, 19.551], [-15.739, 12.647, 19.551], [-18.093, 14.412, 19.551], [-8.68, 10.294, 19.551], [-11.033, 12.059, 19.551], [-13.386, 13.824, 19.551], [-15.739, 15.589, 19.551], [-18.093, 17.354, 19.551], [-8.68, 13.236, 19.551], [-11.033, 15.001, 19.551], [-13.386, 16.766, 19.551], [-15.739, 18.53, 19.551], [-8.68, 16.177, 19.551], [-11.033, 17.942, 19.551], [-19.662, 11.667, 21.904], [-14.955, 11.078, 21.904], [-17.308, 12.843, 21.904], [-19.662, 14.608, 21.904], [-10.248, 10.49, 21.904], [-12.602, 12.255, 21.904], [-14.955, 14.02, 21.904], [-17.308, 15.785, 21.904], [-19.662, 17.55, 21.904], [-10.248, 13.432, 21.904], [-12.602, 15.197, 21.904], [-14.955, 16.962, 21.904], [-17.308, 18.726, 21.904], [-19.662, 8.725, 21.904], [-10.248, 16.373, 21.904], [-12.602, 18.138, 21.904], [-14.955, 8.137, 21.904], [-17.308, 9.902, 21.904], [-10.248, 7.548, 21.904], [-12.602, 9.314, 21.904]]}, "structure_relaxed_by_DFT": {"cell_angstrom": [[0.0, 11.766, 0.0], [-11.766, 0.0, 0.0], [0.0, 0.0, 27.404]], "elements": ["Mg", "Mg", "O", "O", "O", "O", "O", "O", "O", "O", "Ga", "Ga", "Ga", "Ga", "Ga", "Ga", "Ga", "Ga", "O", "O", "O", "O", "O", "O", "O", "O", "Mg", "Mg", "Mg", "Mg", "O", "O", "O", "O", "O", "O", "O", "O", "Ga", "Ga", "Ga", "Ga", "Ga", "Ga", "Ga", "Ga", "O", "O", "O", "O", "O", "O", "O", "O", "Mg", "Mg", "Mg", "Mg", "O", "O", "O", "O", "O", "O", "O", "O", "Ga", "Ga", "Ga", "Ga", "Ga", "Ga", "Ga", "Ga", "O", "O", "O", "O", "O", "O", "O", "O", "Mg", "Mg", "Mg", "Mg", "O", "O", "O", "O", "O", "O", "O", "O", "Ga", "Ga", "Ga", "Ga", "Ga", "Ga", "Ga", "Ga", "O", "O", "O", "O", "O", "O", "O", "O", "Mg", "Mg", "Ag", "Ag", "Ag", "Ag", "Ag", "Ag", "Ag", "Ag", "Ag", "Ag", "Ag", "Ag", "Ag", "Ag", "Ag", "Ag", "Ag", "Ag", "Ag", "Ag", "Ag", "Ag", "Ag", "Ag", "Ag", "Ag", "Ag", "Ag", "Ag", "Ag", "Ag", "Ag", "Ag", "Ag", "Ag", "Ag", "Ag", "Ag", "Ag", "Ag", "Ag", "Ag", "Ag", "Ag", "Ag", "Ag", "Ag", "Ag", "Ag", "Ag", "Ag", "Ag", "Ag", "Ag", "Ag", "Ag", "Ag", "Ag", "Ag", "Ag", "Ag", "Ag", "Ag", "Ag", "Ag", "Ag", "Ag", "Ag", "Ag", "Ag", "Ag", "Ag", "Ag", "Ag", "Ag", "Ag", "Ag", "Ag", "Ag", "Ag"], "positions_angstrom": [[-7.322, 7.349, 5.757], [-1.439, 1.466, 5.757], [-11.762, 5.614, 5.52], [-5.879, 11.498, 5.52], [-0.006, 11.727, 5.5], [-5.889, 5.844, 5.5], [-11.763, 2.979, 5.5], [-5.88, 8.862, 5.5], [-0.006, 9.092, 5.522], [-5.889, 3.209, 5.522], [-7.309, 4.41, 5.784], [-1.426, 10.294, 5.784], [-1.409, 4.402, 5.764], [-7.292, 10.286, 5.764], [-10.344, 4.412, 5.784], [-4.461, 10.296, 5.784], [-4.476, 4.422, 5.764], [-10.36, 10.305, 5.764], [-8.707, 5.731, 5.735], [-2.824, 11.614, 5.735], [-3.066, 5.73, 5.709], [-8.949, 11.613, 5.709], [-8.944, 3.096, 5.731], [-3.061, 8.98, 5.731], [-2.819, 3.093, 5.712], [-8.702, 8.976, 5.712], [-10.326, 1.476, 5.753], [-4.443, 7.359, 5.753], [-0.002, 7.354, 6.497], [-5.885, 1.47, 6.497], [-10.145, 4.428, 7.716], [-4.262, 10.312, 7.716], [-4.273, 4.397, 7.688], [-10.156, 10.281, 7.688], [-7.506, 4.395, 7.716], [-1.622, 10.278, 7.716], [-1.611, 4.428, 7.688], [-7.494, 10.312, 7.688], [-8.793, 2.945, 7.816], [-2.91, 8.828, 7.816], [-2.978, 2.952, 7.774], [-8.862, 8.835, 7.774], [-2.906, 5.873, 7.773], [-8.789, 11.756, 7.773], [-8.858, 5.879, 7.814], [-2.975, 11.763, 7.814], [-1.558, 7.348, 7.798], [-7.441, 1.465, 7.798], [-7.569, 7.361, 7.781], [-1.686, 1.478, 7.781], [-4.199, 7.348, 7.779], [-10.082, 1.464, 7.779], [-10.211, 7.36, 7.799], [-4.328, 1.477, 7.799], [0.0, 10.296, 8.787], [-5.883, 4.412, 8.787], [0.0, 4.412, 8.787], [-5.883, 10.296, 8.787], [-2.939, 8.614, 9.783], [-8.825, 2.731, 9.786], [-8.838, 8.737, 9.755], [-2.951, 2.854, 9.753], [-2.938, 5.969, 9.754], [-8.822, 0.091, 9.755], [-8.84, 6.097, 9.787], [-2.952, 0.211, 9.783], [-10.305, 1.44, 9.744], [-4.424, 7.323, 9.749], [-10.315, 7.387, 9.78], [-4.43, 1.504, 9.784], [-1.462, 7.319, 9.792], [-7.342, 1.44, 9.79], [-1.466, 1.501, 9.749], [-7.349, 7.386, 9.748], [-0.011, 2.795, 9.872], [-5.906, 8.683, 9.866], [-11.743, 8.692, 9.903], [-5.869, 2.81, 9.898], [-11.741, 0.143, 9.874], [-5.871, 6.028, 9.87], [-0.011, 6.018, 9.906], [-5.903, 0.136, 9.9], [-8.827, 5.877, 11.806], [-2.944, 11.756, 11.808], [-2.95, 4.408, 11.014], [-8.829, 10.297, 11.005], [-1.342, 7.458, 11.824], [-7.221, 1.586, 11.835], [-1.34, 1.375, 11.8], [-7.224, 7.267, 11.809], [-10.444, 1.576, 11.846], [-4.563, 7.459, 11.814], [-10.447, 7.249, 11.876], [-4.557, 1.373, 11.842], [-11.764, 11.731, 11.818], [-5.876, 5.855, 11.817], [-11.797, 5.846, 11.851], [-5.896, 11.726, 11.841], [-0.032, 2.968, 11.819], [-5.91, 8.86, 11.812], [-0.002, 8.867, 11.842], [-5.877, 2.986, 11.838], [-10.347, 4.41, 12.056], [-4.475, 10.294, 12.033], [-10.526, 10.3, 12.049], [-4.653, 4.42, 12.037], [-1.417, 10.304, 12.009], [-7.31, 4.435, 12.029], [-1.243, 4.405, 12.021], [-7.132, 10.302, 12.029], [-2.953, 8.852, 11.808], [-8.829, 2.973, 11.804], [-19.458, 11.331, 14.624], [-14.756, 10.767, 14.774], [-17.115, 12.538, 14.744], [-19.446, 14.251, 14.748], [-10.091, 10.23, 14.552], [-12.431, 11.997, 14.741], [-14.776, 13.72, 14.627], [-17.109, 15.479, 14.719], [-19.452, 17.202, 14.723], [-10.081, 13.174, 14.56], [-12.43, 14.905, 14.75], [-14.771, 16.672, 14.643], [-17.129, 18.449, 14.688], [-19.456, 8.384, 14.638], [-10.086, 16.109, 14.599], [-12.427, 17.864, 14.762], [-14.766, 7.818, 14.772], [-17.104, 9.595, 14.701], [-10.085, 7.286, 14.602], [-12.428, 9.02, 14.757], [-18.795, 9.942, 17.042], [-14.074, 9.348, 17.114], [-16.434, 11.107, 17.1], [-18.786, 12.857, 17.097], [-9.387, 8.795, 16.972], [-11.717, 10.533, 17.078], [-14.093, 12.322, 17.074], [-16.437, 14.06, 17.08], [-18.784, 15.818, 17.1], [-9.382, 11.724, 16.952], [-11.714, 13.463, 17.093], [-14.095, 15.248, 17.048], [-16.439, 17.014, 17.053], [-18.8, 18.775, 17.069], [-9.383, 14.667, 17.0], [-11.718, 16.397, 17.089], [-14.074, 18.158, 17.097], [-16.439, 8.178, 17.088], [-9.386, 17.606, 17.005], [-11.714, 7.582, 17.101], [-18.105, 8.516, 19.443], [-13.398, 7.928, 19.443], [-15.752, 9.693, 19.443], [-18.105, 11.458, 19.443], [-8.692, 7.34, 19.443], [-11.045, 9.104, 19.443], [-13.398, 10.869, 19.443], [-15.752, 12.634, 19.443], [-18.105, 14.399, 19.443], [-8.692, 10.281, 19.443], [-11.045, 12.046, 19.443], [-13.398, 13.811, 19.443], [-15.752, 15.576, 19.443], [-18.105, 17.341, 19.443], [-8.692, 13.223, 19.443], [-11.045, 14.988, 19.443], [-13.398, 16.752, 19.443], [-15.752, 18.518, 19.443], [-8.692, 16.164, 19.443], [-11.045, 17.929, 19.443], [-19.674, 11.654, 21.796], [-14.967, 11.065, 21.796], [-17.32, 12.83, 21.796], [-19.674, 14.595, 21.796], [-10.261, 10.477, 21.796], [-12.614, 12.242, 21.796], [-14.967, 14.007, 21.796], [-17.32, 15.772, 21.796], [-19.674, 17.537, 21.796], [-10.261, 13.419, 21.796], [-12.614, 15.184, 21.796], [-14.967, 16.949, 21.796], [-17.32, 18.714, 21.796], [-19.674, 8.712, 21.796], [-10.261, 16.36, 21.796], [-12.614, 18.125, 21.796], [-14.967, 8.124, 21.796], [-17.32, 9.889, 21.796], [-10.261, 7.536, 21.796], [-12.614, 9.3, 21.796]]}, "run_times": ["search of a film's placings with PET-MAD (192 atoms): 91 s on 16 vCPUs (AMD EPYC).", "r²SCAN+rVV10 relaxation of a slab, 5 runs (80 to 192 atoms): 44 to 536 s each on 16 vCPUs (AMD EPYC).", "r²SCAN+rVV10 levels of a slab (192 atoms): 140 s on 16 vCPUs (AMD EPYC)."]}